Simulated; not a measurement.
{"formula": "Ba4TeSeS2", "space_group": "P2/m", "property": "relaxed structure and formation energy", "method": {"name": "r²SCAN+rVV10", "program": "dft", "known_error": "On compounds with a large volume per atom in our tests, it missed measured formation enthalpies by 0.06 eV per atom and volumes by 1.7% on average. Its competing phases and elements may have used any of our builds. Put on one zero, their energies agreed within 0.13 meV per atom in nine of ten, but about one magnetic run in fifty ended in another state."}, "notes": ["A learned potential took the relaxation's first steps, and DFT finished it. No distortion of lower symmetry was looked for, except any that an order of spins or orbitals brings, so the crystal may be unstable against one.", "The values with spin–orbit coupling rest on a further run, with no atom moved. All the others leave it out.", "The hull is built from a list of measured and predicted phases of these elements, in the same method. Most of those were relaxed by a learned potential and then loosely by DFT, which in a few left the potential's cell as it was.", "A label such as Ba1 counts that element's sites, in the structure's order.", "Our list of phases has no other structure of this formula, so none was compared.", "The gap in r²SCAN+rVV10 is typically 20 to 30% too narrow, by our tests.", "With spin–orbit coupling a gap in r²SCAN+rVV10 is usually too narrow, so it needn't be nearer the real one than the gap without."], "structure": {"cell": {"a": 8.081, "b": 4.663, "c": 8.099, "beta": 109.42}, "sites": [["Ba", "2m", 0.2521, 0, 0.7372], ["Ba", "2n", 0.2626, 0.5, 0.2683], ["Te", "1a", 0, 0, 0], ["Se", "1e", 0.5, 0.5, 0], ["S", "1f", 0, 0.5, 0.5], ["S", "1g", 0.5, 0, 0.5]], "relaxed_in": "r²SCAN+rVV10", "before_relaxation": {"source": "a calculated one from the Alexandria database", "space_group": "P2/m", "cell": {"a": 8.169, "b": 4.706, "c": 8.195, "beta": 109.37}, "sites": [["Ba", "2m", 0.2518, 0, 0.7374], ["Ba", "2n", 0.2624, 0.5, 0.2682], ["Te", "1a", 0, 0, 0], ["Se", "1e", 0.5, 0.5, 0], ["S", "1f", 0, 0.5, 0.5], ["S", "1g", 0.5, 0, 0.5]]}}, "values": {"formation_energy_eV_per_atom": -2.323, "energy_above_hull_meV_per_atom": 29, "cohesive_energy_eV_per_atom": 4.86, "band_gap_eV": 2.04, "gap_is_direct": true, "least_direct_gap_eV": 2.04, "density_g_per_cm3": 4.73, "volume_Å3_per_atom": 35.98, "magnetic_order": "none", "formation_energy_with_spin_orbit_eV_per_atom": -2.322, "band_gap_with_spin_orbit_eV": 1.89, "least_direct_gap_with_spin_orbit_eV": 1.89, "dimensions_of_bonding": 3, "is_polar": false, "nearest_neighbours_Å": {"Ba–S": 3.2, "Ba–Se": 3.34, "Ba–Te": 3.4}, "neighbours": {"Ba1": "3 S (1 at 3.20 and 2 at 3.27 Å), 2 Se at 3.34 Å and 1 Te at 3.40 Å [BaS₃Se₂Te octahedron]", "Ba2": "3 S (2 at 3.20 and 1 at 3.27 Å), 1 Se at 3.34 Å and 2 Te at 3.40 Å [BaS₃SeTe₂ octahedron, angles 86 to 94°]", "Te": "6 Ba at 3.40 Å", "Se": "6 Ba at 3.34 Å", "S1": "6 Ba at 3.27 Å", "S2": "6 Ba at 3.20 Å"}, "lowest_mixture_of_other_formulas": [{"formula": "BaS", "space_group": "Fm-3m", "share_of_atoms": 0.5, "formation_energy_eV_per_atom": -2.448, "structure_is_from": "the Materials Project"}, {"formula": "BaSe", "space_group": "Fm-3m", "share_of_atoms": 0.25, "formation_energy_eV_per_atom": -2.395, "structure_is_from": "the Materials Project"}, {"formula": "BaTe", "space_group": "Fm-3m", "share_of_atoms": 0.25, "formation_energy_eV_per_atom": -2.114, "structure_is_from": "the Materials Project"}], "energy_above_that_mixture_meV_per_atom": 29}, "notes_on_the_results": {"notes": ["Through its 1 Te, 2 Se and 3 S, Ba1 shares edges with 12 Ba, and corners with 6 Ba (Ba–S/Se/Te–Ba 180°). Through its 2 Te, 1 Se and 3 S, Ba2 shares edges with 12 Ba, and corners with 6 Ba (Ba–S/Se/Te–Ba 180°).", "The formation energy is relative to bcc Ba, trigonal Te, trigonal Se and orthorhombic S₈.", "No moments survive from a start with parallel spins.", "The band gap is direct, at Γ. The conduction bands are as low at the zone-boundary point k = (0.5, 0.5, −0.5), to within 0.01 eV. Here k is in the reciprocal axes of the conventional cell."]}, "run_times": {"relaxation_and_ground_state": ["The learned potential PET-MAD, first guess at the structure, which DFT may not use (8 atoms): 12 s on 4 vCPUs (AMD EPYC).", "r²SCAN+rVV10 single point, 2 runs (8 atoms): 7 s (24 k-points) and 11 s (32 k-points, spin-polarised) on 4 vCPUs (AMD EPYC).", "r²SCAN+rVV10 relaxation (8 atoms, 32 k-points, 5 steps): 15 s on 4 vCPUs (AMD EPYC).", "r²SCAN+rVV10 relaxation (8 atoms, 128 k-points, 3 steps): 16 s on 16 vCPUs (AMD EPYC).", "r²SCAN+rVV10 single point with band energies (8 atoms, 32 k-points, bands at 96 k-points): 10 s on 16 vCPUs (AMD EPYC).", "r²SCAN+rVV10 single point with band energies (8 atoms, 32 k-points, bands at 21 k-points): 13 s on 4 vCPUs (AMD EPYC).", "r²SCAN+rVV10+SOC single point with band energies, 2 runs (8 atoms, 24 k-points): 8 s (bands at 12 k-points) and 15 s (with a search for the band edges over many further k-points) on 16 vCPUs (AMD EPYC).", "Together these used 17 vCPU-minutes."]}}